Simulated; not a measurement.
{"title": "the first reaction of F₂ near the Si–O back bond of (*O)SiF₃, on α-cristobalite SiO₂(101) with 4.9 F per nm² (after 2 HF)", "sort": "an etchant's first reaction at a bond", "process": "chemical etching, by neutral molecules or atoms in a vacuum, with no ions, light or solvent", "equation": "the surface + F₂(g) → 2 F (near the surface, with no covalent bond to it), with none of the surface's bonds parted, where F109 isn't free, but shares its unpaired electron with O78, 2.0 Å away", "notation": "A star marks an atom that is bound to the rest of the solid, a dot a dangling bond, and (g) one molecule or atom in the gas.", "surface": "α-cristobalite SiO₂(101) with 4.9 F per nm². The surface had already been through (*O)₃SiF + HF(g) → (*O)₂SiF₂ + *OH. Then came (*O)₂SiF₂ + HF(g) → (*O)SiF₃ + *OH. Each earlier step gave the lowest such product that a search found, whatever its barrier.", "molecules": ["F₂, fluorine"], "method": {"slab": "The slab was cut from the bulk crystal, with two sheets of tetrahedra. Its lowest layers are held at the bulk's places, and their cut bonds are capped with H. Its top was annealed with the learned potential PET-MAD-S 1.6, and r²SCAN+rVV10 then chose among several forms. For this record DFT relaxed all but the 40 held atoms of the slab's 108 (Si₃₂H₁₀O₅₆F₁₀), in a periodic cell of 12.86 by 12.86 Å at 99° (1.63 nm²) that is 25 Å high.", "dft": "Plane-wave PAW DFT, with a cutoff of 570 eV (around which the plane waves fade out), the Γ point alone, Gaussian smearing of 0.01 eV and a dipole correction. Each gas is one molecule in a box, at the same cutoff. Structures were converged on r²SCAN+rVV10's own forces, to 0.03 eV/Å unless a doubt says otherwise, by our optimiser, in which a learned potential only chooses the next point. Each energy is then a single point with a search for lower electronic states, magnetic ones included. The values in HSE06-D3(BJ), rev-vdW-DF2, RPBE and ωB97M-V are such single points on r²SCAN+rVV10's structures, and not those methods' own minima or saddles. RPBE has no dispersion term, so can put a state that dispersion binds, as it does a large adsorbed molecule, far too high.", "search": "Paths were searched with the potential PET-MAD (PET-MAD-S 1.6, learned from r²SCAN without spin), with D3(BJ) added. From 3 choices of reacting atoms it relaxed 103 poses with the bonds half made, tried to climb from 16 of them to saddles, and drove the bonds from 10 other starts, and found 21 paths, repeats included. The choices were of these sorts: end on; side on. 8 of the lowest paths were then tried in DFT. The record gives one that runs downhill from the gas if there is one, and otherwise the lowest, preferring those without side reactions. Each saddle has a negative curvature in DFT, and was followed down on both sides. A lower path, or another reaction altogether, may exist. Any barrier between the gas and the path's start wasn't searched for in DFT. Beside those counts, a second search from 37 new starts, with another learned potential, offered DFT two further paths. The path that is given came from it. Paths that begin after some other reaction were refused.", "clusters": "A value “on a cluster” is the slab's in ωB97M-V, plus the named method's less ωB97M-V's on H3F5OSi2, which is cut from each structure around the reacting atoms, with H on its 3 cut bonds. A gas is its own cluster. Those runs are the DFT code's, all-electron and scalar-relativistic, with the functionals in x2c-TZVPPall with added diffuse functions, and with no counterpoise correction. CCSD(T) is on restricted Hartree–Fock orbitals, with a frozen core and frozen natural orbitals, in x2c-TZVPPall, and MP2 adds the step to x2c-QZVPPall with diffuse functions, without extrapolating. Whatever the cluster leaves out, such as most of a molecule's binding by dispersion, stays the hybrid's.", "zero_point_terms": "They are harmonic, from the vibrations of 8 atoms at and around the reacting bonds, with all the others held.", "warnings": "The optimiser's points go through the program's interface for dynamics, which can warn of a trajectory's energy whenever the search jumps to an unrelated structure. A real change of electronic state at a given structure shows against its single point, and is then listed as a doubt."}, "known_errors": ["Where 17 saddles from the same search were set against experiments, mostly for small molecules on silicon and metals, r²SCAN+rVV10's energy from the gas was off by 0.38 eV on average (70% of their mean size), and too low in 16. Against seven measured activation energies of eliminations from silanes, halodisilanes and germanes in the gas, r²SCAN+rVV10 with zero-point terms was off by 0.18 eV on average (8%), and missed our mark on the changes between like reactions (0.28 eV off, or about 100% of their mean size). On those molecules ωB97M-V (7%) and CCSD(T) (5%) met our marks. The highest step of one atom's removal didn't predict the measured activation energies of eight whole etches of Si and SiO₂, and missed our mark. Three of those, all by halogens or their atoms, had a stage for which no path to a stable product was found, and the other five were off by 0.8 eV on average (about 80%).", "In a random 44 steps with a whole barrier, a harder search from another seed moved that by a mean 0.04 eV (3%), and lowered no highest saddle by over 0.05 eV, but in two it found only a barrier 0.3 or 0.5 eV (5 or 48%) higher. Of eight with a partial or stray path, it lowered one by 1.05 eV (75% of those barriers' mean). Of 11 with no barrier, it gave a saddle in one. ", "Energies are electronic ones, extrapolated to no smearing, with no zero-point, thermal or entropy terms and no spin–orbit coupling. They hold for this slab and coverage, and the slab's size wasn't varied for this case.", "A surface that earlier steps prepared may not be in its lowest form. ", "Only this bond was searched, so the etchant may react more easily at another. "], "doubts": ["Some of these results are doubtful; see the notes after them."], "reacting_bonds": {"mechanism_searched": "A search for the cleavage of just this bond found no path from the whole etchant and surface. So this one asked only for one F–F bond's parting beside it, and the equation tells what followed.", "how_the_search_began": "side on", "bonds_to_break": ["F109–F110"], "pairs_that_the_search_drew_together": ["Si81–F109", "O85–F110"], "bonds_free_to_break_or_stay": ["Si81–O85"]}, "outcome": "One saddle was found on the path.", "values": [{"quantity": "barrier", "definition": "The energy of the saddle less that of the path's start.", "eV": {"r²SCAN+rVV10": 0.97, "CCSD(T) on a cluster": null, "HSE06-D3(BJ)": 1.24, "rev-vdW-DF2": 1.1, "RPBE": 1.25, "ωB97M-V": 1.45}, "agreement": "The slab's 4 methods with dispersion span 0.48 eV, or 49% of r²SCAN+rVV10's value.", "zero_point_term_to_add_eV": {"r²SCAN+rVV10": -0.04}}, {"quantity": "saddle's energy from the gas", "definition": "The energy of the saddle less that of the reactants apart. It's negative where the saddle lies below the gas's level.", "eV": {"r²SCAN+rVV10": 0.79, "CCSD(T) on a cluster": null, "HSE06-D3(BJ)": 1.21, "rev-vdW-DF2": 1.0, "RPBE": 1.45, "ωB97M-V": 1.35}, "agreement": "The slab's 4 methods with dispersion agree on the sign, and span 0.56 eV, or 71% of r²SCAN+rVV10's value. RPBE, without dispersion, has the same sign as r²SCAN+rVV10.", "zero_point_term_to_add_eV": {"r²SCAN+rVV10": -0.01}}, {"quantity": "reverse barrier", "definition": "The energy of the saddle less that of the path's end.", "eV": {"r²SCAN+rVV10": 0.09, "CCSD(T) on a cluster": null, "HSE06-D3(BJ)": 0.15, "rev-vdW-DF2": 0.13, "RPBE": 0.13, "ωB97M-V": 0.08}, "agreement": "The slab's 4 methods with dispersion span 0.07 eV.", "zero_point_term_to_add_eV": {"r²SCAN+rVV10": -0.01}}, {"quantity": "largest rise", "definition": "Each method's own largest rise from one state to a later one, between the reactants and the products, among the states that it calculated. In r²SCAN+rVV10 it's from the path's start to the saddle.", "eV": {"r²SCAN+rVV10": 0.97, "CCSD(T) on a cluster": null, "HSE06-D3(BJ)": 1.24, "rev-vdW-DF2": 1.1, "RPBE": 1.45, "ωB97M-V": 1.45}, "agreement": "The slab's 4 methods with dispersion span 0.48 eV, or 49% of r²SCAN+rVV10's value.", "zero_point_term_to_add_eV": {"r²SCAN+rVV10": -0.04}}, {"quantity": "adsorption energy", "definition": "The energy of the path's start less that of the reactants apart. It's negative where the gas binds, before it reacts. Only places near the reacting sites were searched.", "eV": {"r²SCAN+rVV10": -0.18, "CCSD(T) on a cluster": -0.1, "HSE06-D3(BJ)": -0.03, "rev-vdW-DF2": -0.1, "RPBE": 0.2, "ωB97M-V": -0.1}, "agreement": "The slab's 4 methods with dispersion agree on the sign, and span 0.15 eV, or 83% of r²SCAN+rVV10's value. RPBE, without dispersion, has the opposite sign to r²SCAN+rVV10.", "zero_point_term_to_add_eV": {"r²SCAN+rVV10": 0.02}}, {"quantity": "reaction energy", "definition": "The energy of the path's end less that of the reactants apart. It's negative where the step releases energy. The product is the minimum in which this path ends, and may not be the lowest.", "eV": {"r²SCAN+rVV10": 0.7, "CCSD(T) on a cluster": null, "HSE06-D3(BJ)": 1.06, "rev-vdW-DF2": 0.87, "RPBE": 1.32, "ωB97M-V": 1.27}, "agreement": "The slab's 4 methods with dispersion agree on the sign, and span 0.57 eV, or 81% of r²SCAN+rVV10's value. RPBE, without dispersion, has the same sign as r²SCAN+rVV10.", "zero_point_term_to_add_eV": {"r²SCAN+rVV10": 0.0}}], "rate_constants": {"about": "log₁₀ of rates in s⁻¹ over one saddle at one site, by harmonic transition-state theory. Each takes its method's energies, and r²SCAN+rVV10's quantum vibrations of the atoms that the zero-point terms cover, with those under 50 cm⁻¹ raised to that. The spread is that of the methods with dispersion. It isn't the whole error, since tunnelling, other paths, anharmonic motion and the other atoms' entropy are left out. None is given where a barrier is too low for the theory, or from a molecule that the method binds by under 3kT. They haven't been checked against measurements, and aren't rates of growth or etching.", "tables": [{"of": "From the gas over the saddle. It's for a free site and an ideal gas at 1 Torr, and holds while adsorbed molecules mostly desorb again. None is given where they would mostly fill the site.", "rates": [{"celsius": 25, "log10_per_second": {"r²SCAN+rVV10": -10.7, "HSE06-D3(BJ)": -17.8, "rev-vdW-DF2": -14.2, "RPBE": -21.9, "ωB97M-V": -20.2}, "spread_in_decades": 9.5}, {"celsius": 250, "log10_per_second": {"r²SCAN+rVV10": -4.8, "HSE06-D3(BJ)": -8.9, "rev-vdW-DF2": -6.8, "RPBE": -11.2, "ωB97M-V": -10.2}, "spread_in_decades": 5.4}, {"celsius": 600, "log10_per_second": {"r²SCAN+rVV10": -1.5, "HSE06-D3(BJ)": -3.9, "rev-vdW-DF2": -2.7, "RPBE": -5.3, "ωB97M-V": -4.7}, "spread_in_decades": 3.2}]}, {"of": "From the path's start over the saddle. The molecule can desorb instead, so this doesn't rank gases by how readily they react.", "rates": [{"celsius": 25, "log10_per_second": {"r²SCAN+rVV10": -3.8, "HSE06-D3(BJ)": null, "rev-vdW-DF2": null, "RPBE": null, "ωB97M-V": null}}, {"celsius": 250, "log10_per_second": {"r²SCAN+rVV10": 3.1, "HSE06-D3(BJ)": null, "rev-vdW-DF2": null, "RPBE": null, "ωB97M-V": null}}]}, {"of": "Backwards from the path's end over the saddle.", "rates": [{"celsius": 25, "log10_per_second": {"r²SCAN+rVV10": 11.2, "HSE06-D3(BJ)": 10.2, "rev-vdW-DF2": 10.5, "RPBE": 10.6, "ωB97M-V": 11.4}, "spread_in_decades": 1.2}, {"celsius": 250, "log10_per_second": {"r²SCAN+rVV10": 11.9, "HSE06-D3(BJ)": 11.3, "rev-vdW-DF2": 11.5, "RPBE": 11.5, "ωB97M-V": 12.0}, "spread_in_decades": 0.7}, {"celsius": 600, "log10_per_second": {"r²SCAN+rVV10": 12.2, "HSE06-D3(BJ)": 11.8, "rev-vdW-DF2": 12.0, "RPBE": 12.0, "ωB97M-V": 12.3}, "spread_in_decades": 0.5}]}]}, "notes": ["CCSD(T) on a cluster gave no energy for the saddle and the path's end. A closed shell or a doublet on the cluster can't stand for the slab's spin.", "rev-vdW-DF2's values are less sure, since the program warned of the path's end (changed spin).", "RPBE's values are less sure, since the program warned of the path's end (changed spin)."], "states": {"about": "All of these are r²SCAN+rVV10's, unless a key names another method. An atom's number is its place in the cell, and a bonded neighbour is any atom within about 1.3 times the sum of the covalent radii, which at a saddle can be a mere contact. Energies count from the surface before the step, with any arriving gas far away. An imaginary wavenumber is from DFT's curvature along a direction that the optimiser's model gave, so its size is a lower limit. Atoms' moments are Hirshfeld's. A slab's gap and edges are those of the whole thin slab at its k-points, surface states and underside included, so they aren't the material's own. Where a molecule has no bound empty level, its LUMO is a state of its box. The dipole is the whole cell's, and is positive where its positive end is on top.", "in_order": [{"state": "the surface before the step", "is": "a minimum", "lengths_Å": {"Si81–O85": 1.6}, "bonded_neighbours_Å": {"Si81": "F107 1.56, F101 1.57, F105 1.57, O85 1.60", "O85": "Si81 1.60, Si61 1.62"}, "bader_charges_e": {"Si81": 3.39, "O85": -1.67}, "gap_eV": {"r²SCAN+rVV10": 6.91, "HSE06-D3(BJ)": 8.1}, "band_edges_from_the_vacuum_eV": {"r²SCAN+rVV10": {"highest_filled": -9.17, "lowest_empty": -2.25}, "HSE06-D3(BJ)": {"highest_filled": -10.11, "lowest_empty": -2.0}}, "dipole_e_Å": -0.96, "angles_deg": {"Si81–O85–Si61": 142}}, {"state": "the arriving gas", "is": "a molecule of F₂", "lengths_Å": {"F109–F110": 1.4}, "bonded_neighbours_Å": {"F109": "F110 1.40", "F110": "F109 1.40"}, "bader_charges_e": {"F109": 0.0, "F110": 0.0}, "homo_lumo_gap_eV": {"r²SCAN+rVV10": 4.73, "HSE06-D3(BJ)": 7.19}}, {"state": "the path's start", "is": "a minimum", "energy_eV": -0.18, "lengths_Å": {"F109–F110": 1.41, "Si81–F109": 3.25, "O85–F110": 4.0, "Si81–O85": 1.6}, "bonded_neighbours_Å": {"Si81": "F107 1.56, F101 1.57, F105 1.57, O85 1.60", "O85": "Si81 1.60, Si61 1.62", "F109": "F110 1.41", "F110": "F109 1.41"}, "bader_charges_e": {"Si81": 3.39, "O85": -1.67, "F109": -0.02, "F110": -0.01, "sum over the atoms from the gas": -0.03}, "gap_eV": {"r²SCAN+rVV10": 3.84, "HSE06-D3(BJ)": 5.76}, "dipole_e_Å": -0.98}, {"state": "the saddle", "is": "a saddle", "energy_eV": 0.79, "lengths_Å": {"F109–F110": 1.97, "Si81–F109": 3.23, "O85–F110": 3.16, "Si81–O85": 1.6}, "imaginary_wavenumber_per_cm": 55, "bonded_neighbours_Å": {"Si81": "F107 1.55, F101 1.57, F105 1.57, O85 1.60", "O85": "Si81 1.60, Si61 1.62", "F109": "none", "F110": "none"}, "bader_charges_e": {"Si81": 3.39, "O85": -1.67, "F109": -0.18, "F110": -0.18, "sum over the atoms from the gas": -0.36}, "moments_muB": {"cell": -2.0, "F109": -0.83, "F110": -0.79, "O78": -0.33}, "gap_eV": {"r²SCAN+rVV10": 2.0, "HSE06-D3(BJ)": 3.77}, "dipole_e_Å": -1.21}, {"state": "the path's end", "is": "a minimum", "energy_eV": 0.7, "lengths_Å": {"F109–F110": 2.05, "Si81–F109": 3.67, "O85–F110": 3.01, "Si81–O85": 1.61}, "bonded_neighbours_Å": {"Si81": "F107 1.56, F105 1.57, F101 1.58, O85 1.61", "O85": "Si81 1.61, Si61 1.61", "F109": "none", "F110": "none"}, "bader_charges_e": {"Si81": 3.39, "O85": -1.67, "F109": -0.3, "F110": -0.15, "sum over the atoms from the gas": -0.45}, "moments_muB": {"cell": 0.0, "F110": -0.82, "O78": 0.44, "F109": 0.35}, "gap_eV": {"r²SCAN+rVV10": 2.31, "HSE06-D3(BJ)": 3.98}, "dipole_e_Å": -1.27}]}, "structures": {"about": "Positions in Å of the reacting groups and the atoms that hold them, with the vacuum along +z. The minima and saddles are r²SCAN+rVV10's. The slab is periodic in its plane, so two bonded atoms may be printed a cell apart.", "the path's start": "Si61 7.57 13.96 11.77; Si81 6.92 12.47 14.33; O85 6.73 13.14 12.88; F101 8.33 11.78 14.44; F105 5.80 11.39 14.51; F107 6.82 13.52 15.47; F109 4.41 14.52 14.39; F110 4.67 15.45 15.42", "the saddle": "Si61 7.65 13.90 11.75; Si81 7.20 12.35 14.33; O85 6.96 12.97 12.87; F101 8.62 11.68 14.38; F105 6.12 11.22 14.56; F107 7.12 13.38 15.49; F109 4.24 13.59 13.96; F110 5.30 15.19 14.40", "the path's end": "Si61 7.67 13.91 11.74; Si81 7.27 12.39 14.33; O85 6.96 13.02 12.88; F101 8.73 11.79 14.30; F105 6.30 11.20 14.61; F107 7.25 13.45 15.47; F109 3.68 12.14 13.63; F110 4.69 13.49 14.80"}, "notes_on_the_results": {"doubts": ["The total spin changes between the path's start and the saddle. The crossing between the spin states wasn't calculated, and may lie higher or slow the step.", "The total spin changes between the saddle and the path's end. The crossing between the spin states wasn't calculated, and may lie higher or slow the step.", "The single point of the saddle, whose energy is the one used, lies 0.06 eV below the run that made its structure, so the two are probably in different electronic states.", "The program warned of the electronic state or energy of the saddle (changed order)."]}, "run_times": ["search for the lowest product with the learned potential PET-MAD and D3(BJ), 3 runs (106 to 110 atoms): 204 to 467 s each on 16 vCPUs (AMD EPYC, Intel Xeon).", "r²SCAN+rVV10 relaxation, with the learned potential PET-MAD choosing the steps, 20 runs (104 to 110 atoms): 32 to 98 s each on 16 vCPUs (AMD EPYC).", "r²SCAN+rVV10 single point, with a search for lower electronic states, 27 runs (104 to 110 atoms): 35 to 301 s each on 16 vCPUs (AMD EPYC, Intel Xeon).", "r²SCAN+rVV10 relaxation of a molecule in the DFT code, with the learned potential PET-MAD choosing the steps, 4 runs (2 to 5 atoms): 11 to 36 s each on 8 vCPUs (AMD EPYC).", "r²SCAN+rVV10 single point of a molecule in the DFT code, with a search for lower electronic states, 4 runs (2 to 5 atoms): 17 to 27 s each on 8 vCPUs (AMD EPYC).", "relaxations with the learned potential PET-MAD and D3(BJ) (108 atoms): 297 s on 8 vCPUs (Intel Xeon).", "search for the step's paths with the learned potential PET-MAD and D3(BJ), 2 runs (110 atoms): 1,192 to 5,478 s each on 16 vCPUs (AMD EPYC).", "starts for a second search with the learned potential PET-MAD and D3(BJ), 2 runs (110 atoms): 296 to 452 s each on 8 vCPUs (AMD EPYC).", "searches for saddles and their ends with a learned potential, and not DFT, 2 runs (110 atoms): 47 to 187 s each on one shared H100.", "single points on a second search's paths with the learned potential PET-MAD and D3(BJ), 2 runs (110 atoms): 99 to 156 s each on 4 vCPUs (AMD EPYC).", "r²SCAN+rVV10 search for saddles and their ends in the DFT code, with the learned potential PET-MAD choosing the steps, 3 runs (110 atoms): 5,315 to 7,066 s each on 16 vCPUs (AMD EPYC).", "first guesses at the step's saddles with the learned potential PET-MAD and D3(BJ) (110 atoms): 422 s on 16 vCPUs (AMD EPYC).", "relaxations with a learned potential, and not DFT (105 atoms): 19 s on one shared H100.", "checks of the proposed structures with the learned potential PET-MAD and D3(BJ) (110 atoms): 41 s on 8 vCPUs (Intel Xeon).", "rev-vdW-DF2 single point of a molecule in the DFT code, with a search for lower electronic states, 2 runs (2 to 5 atoms): 8 to 17 s each on 8 vCPUs (AMD EPYC).", "RPBE single point of a molecule in the DFT code, with a search for lower electronic states, 2 runs (2 to 5 atoms): 5 to 10 s each on 8 vCPUs (AMD EPYC).", "HSE06-D3(BJ) single point of a molecule in the DFT code, with a search for lower electronic states, 2 runs (2 to 5 atoms): 14 to 16 s each on 8 vCPUs (AMD EPYC).", "ωB97M-V single point of a molecule in the DFT code, with a search for lower electronic states, 2 runs (2 to 5 atoms): 33 to 40 s each on 8 vCPUs (AMD EPYC).", "rev-vdW-DF2 single point, with a search for lower electronic states, 4 runs (105 to 110 atoms): 43 to 46 s each on 16 vCPUs (AMD EPYC).", "RPBE single point, with a search for lower electronic states, 4 runs (105 to 110 atoms): 21 to 38 s each on 16 vCPUs (AMD EPYC).", "HSE06-D3(BJ) single point, with a search for lower electronic states (108 atoms): 15 s on one H100.", "ωB97M-V single point, with a search for lower electronic states, 4 runs (105 to 110 atoms): 23 to 31 s each on one H200.", "HSE06-D3(BJ) single point, with a search for lower electronic states, 3 runs (105 to 110 atoms): 12 to 16 s each on one H200.", "r²SCAN+rVV10 force constants by finite differences in the DFT code, 7 runs (105 to 110 atoms): 169 to 1,872 s each on 16 vCPUs (AMD EPYC, Intel Xeon).", "r²SCAN+rVV10 force constants by finite differences in the DFT code, 2 runs (2 to 5 atoms): 20 to 86 s each on 8 vCPUs (AMD EPYC).", "rev-vdW-DF2 single points on 3 structures in the DFT code, with a search for lower electronic states (110 atoms): 524 s on 16 vCPUs (AMD EPYC).", "RPBE single points on 3 structures in the DFT code, with a search for lower electronic states (110 atoms): 321 s on 16 vCPUs (AMD EPYC).", "HSE06-D3(BJ) single points on 3 structures in the DFT code, with a search for lower electronic states (110 atoms): 72 s on one H100.", "ωB97M-V single points on 3 structures in the DFT code, with a search for lower electronic states (110 atoms): 116 s on one H100.", "single points of a molecule or a capped cluster in HSE06-D3(BJ), ωB97M-V, r²SCAN+rVV10, in a triple-zeta basis, in the DFT code, 3 runs (2 to 11 atoms): 4 to 11 s each on 8 vCPUs (AMD EPYC).", "CCSD(T) of a molecule or a capped cluster in a triple-zeta basis, with MP2 in a quadruple-zeta one, in the DFT code, 2 runs (9 to 11 atoms): 22 to 36 s each on 16 vCPUs (AMD EPYC).", "CCSD(T) of a molecule or a capped cluster in a triple-zeta basis, with MP2 in a quadruple-zeta one, in the DFT code (2 atoms): 6 s on 8 vCPUs (AMD EPYC).", "search for open lines to the bond with the learned potential PET-MAD and D3(BJ) (110 atoms): 421 s on 16 vCPUs (Intel Xeon).", "r²SCAN+rVV10 search for a direct attack in the DFT code, with the learned potential PET-MAD choosing the steps (110 atoms): 84 s on 16 vCPUs (AMD EPYC)."]}